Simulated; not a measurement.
{"material": "amorphous Na₃₄Si₃₄Al₃₂ oxide", "nominal_atomic_percent": {"Al": 13.73, "Na": 14.59, "O": 57.08, "Si": 14.59}, "how_its_cells_were_made": "The learned potential PET-MAD-S 1.6 cooled 6 melts of about 99 atoms (starting temperature 3500 to 4300 K) at 78 to 96 K/ps, with its pressure corrected to DFT's, to 45% of their starting temperature, and then to 300 K in a few ps. VASP, in r²SCAN+rVV10 without spin, then relaxed each glass's atoms and volume at 0 K. Springs kept the hot anions from pairing. So fast a quench leaves more disorder than a real glass has, and the composition may really crystallise or unmix.", "cells": 6, "density": {"method": "The volume that VASP's r²SCAN+rVV10 gave after the learned potential's quench.", "known_error": "It was 4% from the measured density (root mean square) in 45 oxide glasses and dense films.", "g_per_cm3": 2.48}, "thermal_conductivity": {"method": "Calculated by the harmonic theory of Allen and Feldman, in r²SCAN+rVV10 without spin, by our plane-wave PAW DFT code. That relaxed each cell's atoms again at its volume, to 0.003 eV/Å, and found its force constants by perturbation theory, at 500 eV and Γ. They were interpolated to 4×4×4 wavevectors, with the long-ranged forces of the Born charges. A mode's diffusivity sums its couplings to the others by the heat flux, and we gave that sum's delta function a Gaussian's standard deviation of 1.3 meV, which is four spacings of the lower half of the modes. The modes have Bose–Einstein statistics, and the structure is frozen at every temperature. Anharmonicity, the long free paths of sound waves, any electrons' heat and a film's interfaces are left out.", "known_error": "It usually reads low, and it failed its check on films. For about 55 bulk oxide glasses at room temperature, it gave a median 0.8 of the measured value, and 0.65 to 1.1 for eight in ten. About a quarter of those were measured as diffusivities, which we multiplied by our own heat capacities. For 19 oxide and nitride films the median was 0.8 too, but that range was 0.5 to 1.6, and it predicted the changes between one laboratory's films no better than assuming none. In–Zn and In–Ga–Zn oxides read 0.45 to 0.75, and no oxide of Hf or Zr could be checked. Other temperatures are nearly unchecked, and the cold values can be much lower still, as Si₃N₄'s was at 100 K.", "numerical_tests": "In tests on three to fourteen oxide cells each, other k-points, a higher cutoff or HSE06 moved the value at 300 K by under 2%. Twice the atoms moved Al₂O₃'s by 2%, and SiO₂'s by −1 ± 8%. VASP's force constants, with our own sum, agreed within 3% in two cells.", "at_300_k_w_per_m_k": 0.867, "its_standard_error_over_the_cells": 0.03, "by_cell_at_300_k_w_per_m_k": {"1": 0.767, "2": 0.928, "3": 0.804, "4": 0.902, "5": 0.912, "6": 0.892}, "thermal_diffusivity_at_300_k_mm2_per_s": 0.426, "by_temperature_w_per_m_k": {"100 K": 0.448, "150 K": 0.617, "200 K": 0.73, "250 K": 0.81, "300 K": 0.867, "400 K": 0.944, "500 K": 0.99, "600 K": 1.02}}, "minimum_thermal_conductivity": {"method": "Cahill and Pohl's formula, for comparison, with the speeds of sound from Voigt's averages of VASP's r²SCAN+rVV10 elastic constants. For those a learned potential proposed how the ions follow a strain.", "known_error": "For about 75 oxides and nitrides, the value at 300 K was a median 1.0 times the measured one, and 0.7 to 1.6 for eight in ten. Such cells' Young's moduli average about a fifth under the measured ones, so the speeds are probably a tenth low.", "longitudinal_and_transverse_speeds_km_per_s": [5.66, 3.26], "at_300_k_w_per_m_k": 1.0, "at_high_temperature_w_per_m_k": 1.2}, "thermodynamics": {"method": "Our harmonic sums over the same r²SCAN+rVV10 modes of our DFT code, at constant volume.", "known_error": "They weren't checked against measurements. They leave out anharmonicity, expansion, the glass transition and the configurational entropy.", "heat_capacity_j_per_g_k": {"100 K": 0.334, "150 K": 0.499, "200 K": 0.63, "250 K": 0.735, "300 K": 0.82, "400 K": 0.943, "500 K": 1.02, "600 K": 1.08}, "vibrational_entropy_at_300_k_j_per_k_and_mole_of_atoms": 17.2, "zero_point_energy_mev_per_atom": 87.0}, "vibrations": {"method": "Our sums over the same harmonic r²SCAN+rVV10 modes and Allen–Feldman diffusivities of our DFT code, with the cells pooled. A participation ratio is 1 where all atoms share a mode's energy equally.", "known_error": "They weren't checked against measurements. In four cells of various glasses, VASP's wavenumbers agreed within about 5 cm⁻¹ (root mean square). So small a cell describes the lowest band poorly, and overstates a localised mode's participation ratio.", "columns": ["per cent of the modes", "their mean diffusivity in mm²/s", "per cent of the conductivity at 300 K", "their mean participation ratio at Γ", "per cent of the infrared intensity at Γ, by the Born charges of every cell"], "by_wavenumber_per_cm": {"0 to 100": [7.5, 0.693, 18.0, 0.27, 0.8], "100 to 200": [16.8, 0.52, 29.4, 0.33, 2.6], "200 to 300": [14.9, 0.476, 22.2, 0.42, 3.5], "300 to 400": [12.5, 0.4, 14.1, 0.44, 5.3], "400 to 500": [10.0, 0.294, 7.2, 0.4, 8.5], "500 to 600": [6.3, 0.216, 2.8, 0.31, 5.0], "600 to 700": [7.1, 0.254, 3.0, 0.29, 8.6], "700 to 800": [6.2, 0.165, 1.4, 0.21, 9.4], "800 to 900": [3.9, 0.08, 0.3, 0.08, 10.8], "900 to 1000": [6.4, 0.149, 0.7, 0.13, 23.2], "1000 to 1100": [6.1, 0.206, 0.7, 0.15, 17.7], "1100 to 1200": [2.2, 0.186, 0.2, 0.08, 4.5], "1200 to 1300": [0.1, 0.02, 0.0, 0.03, 0.1]}}, "dielectric_response": {"method": "Perturbation theory in r²SCAN+rVV10 by our DFT code, on a shifted 2×2×2 mesh, with the ions' part from the harmonic modes at Γ. One soft mode can dominate that part in a cell, so these are medians over every cell.", "known_error": "These weren't themselves checked against measurements. In 356 oxide cells both constants were a median 2% above those of a method in VASP, whose static constant erred by about 25% against measured oxides. That one was 1.6 to 1.8 times too high for five of nine films with much La or Zr, and only 0.4 to 0.6 of the four highest measured constants, those of Nb₂O₅, SrTa₂O₆, LaLuO₃ and a bismuth borate.", "electronic_dielectric_constant": 2.32, "static_dielectric_constant": 6.46, "mean_born_charges_e": {"Al": 2.53, "Na": 1.07, "O": -1.64, "Si": 2.96}}, "run_times": ["r²SCAN+rVV10 relaxation, perturbation theory with a field and Allen–Feldman sums in our DFT code, 6 runs (98 to 100 atoms): 383 to 583 s each on 16 vCPUs (AMD EPYC)."]}